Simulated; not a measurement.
{"material": "amorphous SiO₂/largely crystalline HfO₂ with an oxide layer of 75% Rb and 25% U", "family": "dipole layers between amorphous silica and largely crystalline hafnia", "design": {"dopant": "Rb", "codopant": "U", "share": 25}, "added_cations_1e14_per_cm2": {"Rb": 5.44, "U": 1.81}, "method": "Learned potentials made this structure. NEP89 quenched the two films, and PET-MAD relaxed them, and then, with every mass set to 25 u, melted the middle of the stack at 5000 K, held it at 3200 K for 4.5 ps, cooled it to 1400 K in 9 ps and then to 100 K, and relaxed it. r²SCAN at 500 eV (PAW, Γ point, dipole correction) then relaxed it for up to 12 steps, towards 0.12 eV/Å. Atoms tagged 0 stayed where the potentials put them, and those tagged 2 moved as one body. The undoped stacks' and crystalline oxides' values were calculated beforehand in the DFT code, with the same PAW files. A threshold shift is the vacuum step of a blank, which is the same stack with a layer of HfO₂, less this stack's.", "check_against_measurements": "This method missed its check: for six elements, differences between mean shifts were 0.32 V off, where 0.25 was allowed and predicting no change gives 0.44. That supports a large change's direction, and not its size. The other quantities are unchecked. No measured shift was compared for Rb. No measured shift was compared for U.", "limits": "There is no silicon channel, gate metal or fixed charge, and the layer was put at the interface by hand. The potentials have no explicit long-range electrostatics. PET-MAD's energies favour large dipoles more than r²SCAN's do, so it probably exaggerates differences between layers. The slab's free faces can set its gap. The melt's height is fixed by an assumed volume for each oxide, which the added thickness mostly repeats.", "note": "This is one small glass. Its step scatters from glass to glass by 0.6 to 1.2 V, depending on the layer, so only the mean of many is a prediction. A state's shares are as the DFT code divides it among the atoms, and another division would give other shares.", "zero_of_the_shifts": "The blank only adds HfO₂ to HfO₂, which should shift nothing, yet its vacuum step lies 0.26 ± 0.05 V from that of the stack with no layer, for an unknown cause. So the zero of these shifts is unsure by about that much, and those from the blank were mostly more negative than the measured ones.", "threshold_shift_of_all_cells_V": {"mean": -1.321, "standard_error": 0.109, "cells": 113, "mean_from_the_stack_with_no_layer": -1.048}, "r2SCAN": {"vacuum_step_hafnia_less_silica_eV": -0.821, "slab_gap_eV": 1.577, "highest_filled_state_shares": {"O": 0.91, "Si": 0.04, "Hf": 0.0, "Rb": 0.02, "U": 0.02}, "lowest_empty_state_shares": {"O": 0.09, "Si": 0.0, "Hf": 0.0, "Rb": 0.0, "U": 0.9}, "threshold_shift_V": -0.474, "largest_force_left_eV_per_angstrom": 0.074, "dopants": {"Rb": {"effective_coordination_number": 5.63, "oxygen_bond_angstrom": 2.896, "share_of_its_oxygens_on_Si": 0.59, "share_of_its_oxygens_on_Hf": 0.44}, "U": {"effective_coordination_number": 4.22, "oxygen_bond_angstrom": 2.001, "share_of_its_oxygens_on_Si": 0.11, "share_of_its_oxygens_on_Hf": 0.56}}, "Si_O_Si_bridges": 44, "oxygens_on_one_Si": 8, "O_O_bonds": 0}, "structure_from_the_learned_potentials": {"cell_angstrom": [10.5, 10.5, 30.0], "elements": "O O Si O O O O Si O O O Si O O O Si O Si Si O O O O O O O Si O Si Si O O O Si O O Si O Si O Si O O O O Si O O Si O Si O O O O Si O O Si O O Si Si O O Si Si O Si Si O O O O Hf O O O O O O O O O Hf Hf O Hf Hf O O Hf O Hf O O O Hf O Hf Hf O O O O O O Hf Hf O O O Hf Hf O O Hf O Hf O O Hf O O O Hf O O O O Hf Hf O Hf O O O Hf O O O O Hf Hf O O Rb O Rb O O Rb O Rb U O Rb U Rb O O", "tags": "10001001100001100100101100100110101011111001100111110011100001001111001122121112221222121112211211212121222122111212121122221221111222112111212111111111111111111", "positions_angstrom": [[6.382, 9.326, 10.068], [10.329, 9.98, 5.677], [3.38, 1.358, 6.38], [6.757, 5.049, 8.574], [0.474, 9.219, 10.308], [6.169, 8.656, 5.876], [4.841, 9.188, 8.059], [3.49, 9.272, 12.143], [0.968, 7.466, 18.721], [3.032, 5.545, 5.452], [8.821, 7.913, 5.753], [7.364, 7.682, 6.42], [7.902, 3.769, 6.605], [8.055, 7.616, 10.559], [2.847, 2.157, 10.513], [0.332, 0.782, 6.495], [10.494, 8.426, 7.785], [4.015, 2.111, 9.424], [10.331, 9.633, 8.874], [9.469, 2.91, 8.601], [7.114, 3.007, 10.517], [4.723, 3.605, 9.201], [8.474, 8.13, 14.415], [5.072, 0.929, 9.798], [10.488, 4.592, 6.897], [1.016, 7.548, 5.486], [9.854, 4.057, 9.758], [3.54, 8.05, 6.114], [9.413, 3.357, 7.04], [8.373, 8.611, 16.005], [8.78, 1.174, 11.795], [0.295, 0.471, 8.099], [9.782, 3.334, 11.166], [10.304, 8.426, 6.155], [4.529, 8.603, 13.104], [1.853, 0.997, 6.059], [0.513, 8.788, 11.889], [8.856, 5.311, 10.043], [2.633, 1.853, 12.147], [8.008, 3.379, 13.072], [10.11, 1.022, 12.799], [9.912, 2.078, 6.173], [6.963, 6.157, 6.116], [6.315, 5.405, 10.92], [0.813, 4.67, 9.376], [3.625, 4.202, 6.218], [1.872, 6.428, 7.617], [2.042, 8.486, 12.271], [7.658, 8.642, 9.396], [3.801, 9.211, 10.511], [6.172, 4.18, 9.813], [10.369, 9.916, 12.85], [3.558, 1.579, 7.987], [3.666, 2.724, 5.528], [3.274, 2.993, 13.013], [4.942, 9.816, 9.565], [3.257, 0.362, 12.475], [4.324, 0.111, 5.913], [2.386, 6.914, 6.133], [5.187, 4.408, 6.585], [7.48, 7.823, 8.02], [9.165, 6.936, 13.539], [4.714, 9.126, 6.458], [2.556, 3.998, 7.441], [7.035, 8.02, 16.697], [7.822, 6.104, 11.027], [8.322, 2.744, 11.655], [1.004, 1.663, 12.303], [6.7, 4.818, 6.962], [1.29, 4.928, 7.853], [8.04, 6.165, 12.634], [8.747, 9.801, 9.171], [6.357, 5.671, 24.484], [1.107, 8.425, 22.723], [4.564, 2.935, 20.454], [1.099, 5.697, 22.532], [1.976, 6.279, 15.993], [8.028, 9.942, 18.742], [5.052, 4.663, 16.148], [4.611, 8.427, 22.712], [4.61, 0.452, 22.527], [6.357, 0.421, 24.479], [9.618, 2.248, 16.985], [2.855, 5.672, 24.478], [9.86, 9.545, 23.021], [8.105, 1.708, 24.116], [0.77, 2.355, 19.578], [8.106, 6.957, 24.114], [1.316, 0.615, 20.265], [3.319, 1.432, 19.879], [4.654, 4.104, 18.866], [4.607, 1.71, 24.11], [4.606, 3.175, 22.721], [4.571, 10.315, 20.265], [6.103, 4.314, 20.969], [9.857, 8.11, 24.548], [6.43, 6.97, 20.535], [7.86, 0.55, 20.491], [6.355, 8.112, 24.536], [4.731, 5.869, 20.263], [4.607, 6.962, 24.105], [6.546, 2.376, 17.258], [6.355, 2.862, 24.545], [6.437, 9.563, 20.885], [1.103, 3.172, 22.721], [9.854, 5.668, 24.484], [8.113, 8.422, 22.723], [9.945, 8.672, 19.179], [9.852, 4.292, 23.014], [9.854, 2.86, 24.541], [5.967, 1.461, 20.273], [9.724, 4.516, 20.719], [8.298, 6.016, 20.459], [2.853, 4.293, 23.014], [9.801, 10.022, 20.833], [2.86, 8.111, 24.535], [0.462, 6.384, 17.04], [9.86, 0.419, 24.493], [9.944, 3.541, 18.794], [5.484, 6.434, 18.297], [2.854, 2.861, 24.541], [2.86, 9.544, 23.01], [8.112, 0.446, 22.536], [4.608, 5.697, 22.528], [7.816, 4.647, 18.774], [1.105, 1.708, 24.113], [2.861, 0.42, 24.478], [7.66, 4.159, 15.561], [8.414, 7.306, 18.898], [4.958, 9.381, 18.601], [8.072, 1.152, 17.426], [6.357, 4.293, 23.015], [8.103, 3.168, 22.721], [1.104, 6.959, 24.112], [0.732, 10.172, 18.672], [3.079, 6.894, 20.347], [8.104, 5.696, 22.532], [1.274, 6.112, 20.331], [3.08, 4.32, 20.937], [10.006, 7.188, 20.761], [1.102, 0.45, 22.532], [2.776, 9.692, 20.92], [6.363, 9.544, 23.01], [6.536, 8.143, 18.705], [10.22, 7.452, 12.381], [9.638, 1.547, 14.233], [1.94, 5.499, 13.136], [9.86, 4.699, 16.962], [2.65, 3.528, 16.819], [8.544, 1.982, 19.327], [9.773, 8.19, 16.78], [5.528, 4.436, 13.472], [1.015, 4.972, 18.719], [4.258, 7.72, 15.789], [6.326, 4.492, 17.457], [9.859, 5.903, 14.537], [6.706, 10.198, 13.123], [9.416, 3.684, 15.013], [0.844, 0.028, 15.843], [0.696, 3.545, 14.717], [8.244, 10.236, 15.994]]}, "structure_after_r2SCAN": {"cell_angstrom": [10.5, 10.5, 30.0], "elements": "O O Si O O O O Si O O O Si O O O Si O Si Si O O O O O O O Si O Si Si O O O Si O O Si O Si O Si O O O O Si O O Si O Si O O O O Si O O Si O O Si Si O O Si Si O Si Si O O O O Hf O O O O O O O O O Hf Hf O Hf Hf O O Hf O Hf O O O Hf O Hf Hf O O O O O O Hf Hf O O O Hf Hf O O Hf O Hf O O Hf O O O Hf O O O O Hf Hf O Hf O O O Hf O O O O Hf Hf O O Rb O Rb O O Rb O Rb U O Rb U Rb O O", "tags": "10001001100001100100101100100110101011111001100111110011100001001111001122121112221222121112211211212121222122111212121122221221111222112111212111111111111111111", "positions_angstrom": [[6.382, 9.305, 10.07], [10.329, 9.98, 5.677], [3.38, 1.358, 6.38], [6.757, 5.049, 8.574], [0.523, 9.147, 10.26], [6.169, 8.656, 5.876], [4.841, 9.188, 8.059], [3.515, 9.242, 12.124], [0.842, 7.1, 18.462], [3.032, 5.545, 5.452], [8.821, 7.913, 5.753], [7.364, 7.682, 6.42], [7.902, 3.769, 6.605], [8.025, 7.575, 10.588], [2.873, 2.14, 10.511], [0.332, 0.782, 6.495], [10.494, 8.426, 7.785], [4.032, 2.1, 9.42], [10.331, 9.633, 8.874], [9.469, 2.91, 8.601], [7.119, 2.942, 10.373], [4.723, 3.605, 9.201], [8.418, 7.933, 14.227], [5.093, 0.919, 9.78], [10.488, 4.592, 6.897], [1.016, 7.548, 5.486], [9.866, 4.042, 9.75], [3.54, 8.05, 6.114], [9.413, 3.357, 7.04], [8.257, 8.358, 15.822], [8.807, 1.071, 11.545], [0.295, 0.471, 8.099], [9.715, 3.359, 11.182], [10.304, 8.426, 6.155], [4.57, 8.553, 13.048], [1.853, 0.997, 6.059], [0.534, 8.678, 11.827], [8.889, 5.322, 9.923], [2.594, 1.775, 12.118], [7.82, 3.104, 12.96], [10.068, 0.872, 12.616], [9.912, 2.078, 6.173], [6.963, 6.157, 6.116], [6.345, 5.347, 10.901], [0.84, 4.63, 9.38], [3.625, 4.202, 6.218], [1.872, 6.428, 7.617], [2.058, 8.473, 12.274], [7.659, 8.613, 9.415], [3.791, 9.2, 10.485], [6.177, 4.151, 9.776], [10.267, 9.766, 12.737], [3.558, 1.579, 7.987], [3.666, 2.724, 5.528], [3.127, 2.919, 13.044], [4.949, 9.806, 9.562], [3.291, 0.328, 12.465], [4.324, 0.111, 5.913], [2.386, 6.914, 6.133], [5.187, 4.408, 6.585], [7.48, 7.823, 8.02], [9.234, 6.77, 13.448], [4.714, 9.126, 6.458], [2.556, 3.998, 7.441], [6.923, 7.744, 16.484], [7.859, 6.028, 10.967], [8.276, 2.616, 11.526], [0.974, 1.477, 12.131], [6.7, 4.818, 6.962], [1.29, 4.928, 7.853], [8.195, 5.898, 12.541], [8.754, 9.77, 9.202], [6.218, 5.256, 24.196], [0.968, 8.01, 22.435], [4.429, 2.552, 20.16], [0.96, 5.283, 22.244], [1.978, 6.001, 15.83], [7.879, 9.611, 18.466], [4.894, 4.399, 15.916], [4.472, 8.012, 22.423], [4.47, 0.037, 22.238], [6.218, 0.006, 24.191], [9.437, 1.966, 16.722], [2.716, 5.258, 24.19], [9.721, 9.13, 22.733], [7.966, 1.293, 23.828], [0.627, 1.967, 19.3], [7.967, 6.542, 23.825], [1.18, 0.232, 19.999], [3.178, 1.051, 19.586], [4.543, 3.738, 18.578], [4.468, 1.295, 23.822], [4.467, 2.761, 22.433], [4.419, 9.942, 19.982], [5.966, 3.913, 20.686], [9.718, 7.695, 24.26], [6.293, 6.583, 20.294], [7.72, 0.181, 20.215], [6.216, 7.698, 24.247], [4.592, 5.487, 20.007], [4.468, 6.547, 23.817], [6.399, 2.104, 16.931], [6.216, 2.447, 24.257], [6.301, 9.158, 20.567], [0.964, 2.758, 22.432], [9.715, 5.253, 24.196], [7.974, 8.007, 22.435], [9.827, 8.305, 18.907], [9.713, 3.877, 22.725], [9.714, 2.445, 24.253], [5.829, 1.07, 20.004], [9.601, 4.14, 20.445], [8.163, 5.65, 20.19], [2.714, 3.878, 22.725], [9.67, 9.649, 20.55], [2.721, 7.697, 24.246], [0.377, 6.081, 16.734], [9.721, 0.005, 24.204], [9.834, 3.191, 18.547], [5.382, 6.098, 18.046], [2.715, 2.446, 24.252], [2.721, 9.13, 22.722], [7.973, 0.031, 22.247], [4.469, 5.282, 22.24], [7.705, 4.31, 18.5], [0.966, 1.294, 23.824], [2.722, 0.006, 24.189], [7.535, 4.111, 15.367], [8.266, 6.962, 18.649], [4.812, 9.038, 18.306], [7.909, 0.874, 17.194], [6.218, 3.878, 22.727], [7.964, 2.754, 22.433], [0.965, 6.544, 23.824], [0.624, 9.804, 18.4], [2.95, 6.512, 20.083], [7.965, 5.281, 22.244], [1.14, 5.733, 20.057], [2.952, 3.924, 20.649], [9.869, 6.808, 20.497], [0.963, 0.035, 22.244], [2.637, 9.304, 20.635], [6.224, 9.13, 22.722], [6.421, 7.837, 18.519], [10.302, 7.298, 12.305], [9.544, 1.378, 14.034], [1.977, 5.419, 13.076], [9.784, 4.377, 16.711], [2.539, 3.169, 16.483], [8.391, 1.643, 19.082], [9.655, 7.936, 16.598], [5.446, 4.318, 13.32], [0.909, 4.603, 18.446], [4.153, 7.621, 15.715], [6.19, 4.216, 17.196], [9.918, 5.813, 14.529], [6.801, 10.11, 13.104], [9.276, 3.492, 14.818], [0.711, -0.224, 15.669], [0.548, 3.378, 14.468], [8.12, 9.978, 15.765]]}, "run_times": ["melt and quench of 2 cells with the learned potential PET-MAD, 64 runs (161 atoms): 2,244 to 7,553 s each on 4 vCPUs (AMD EPYC, Intel Xeon).", "r²SCAN relaxation, 122 runs (161 atoms): 326 to 2,683 s each on 16 vCPUs (AMD EPYC, Intel Xeon).", "HSE06 single point, 2 runs (161 atoms): 611 to 837 s each on 16 vCPUs (AMD EPYC)."]}